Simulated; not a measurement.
{"formula": "CsSb(PO4)2", "space_group": "R-3", "property": "band gap", "method": {"name": "HSE06, without phonons or spin–orbit coupling, but for the values that name the coupling", "program": "dft", "known_error": "In our tests on crystals other than halides to which it gave 4 to 6 eV, HSE06 missed 14 measured band gaps by 0.4 eV on average, nearly always too narrow, and 28 edges of absorption by as much, either way."}, "notes": ["HSE06's band edges were sought on its k-mesh, at points where the ground state's bands lie at or near their edges, and where its own levels pointed to a narrower gap. So a place that symmetry doesn't fix is usually taken from those bands, and is only rough.", "The change that spin–orbit coupling makes to the gap is from HSE06 made self-consistent with it.", "Coordinates of k are in the reciprocal axes of the conventional cell."], "values": {"band_gap_eV": 5.25, "gap_type": "indirect", "valence_top_at": "zone-boundary point k = (0, 0, 1.5)", "conduction_bottom_at": "Γ", "least_direct_gap_eV": 5.38, "least_direct_gap_at": "near k = (0.02, 0.02, 0.78)", "band_gap_with_spin_orbit_eV": 5.23, "least_direct_gap_with_spin_orbit_eV": 5.38}, "structure": {"cell": {"a": 4.842, "c": 27.798}, "sites": [["Cs", "3a", 0, 0, 0], ["Sb", "3b", 0, 0, 0.5], ["P", "6c", 0, 0, 0.2291], ["O", "6c", 0, 0, 0.2823], ["O", "18f", 0.0173, 0.3859, 0.875]], "relaxed_in": "r²SCAN", "starting_structure": "a calculated one from the Alexandria database"}, "ground_state": {"method": "r²SCAN", "program": "dft", "energy_above_hull_meV_per_atom": 0, "band_gap_eV": 4.1, "band_gap_with_spin_orbit_eV": 4.09, "magnetic_order": "none"}, "run_times": {"this_property": ["HSE06 single point with band energies, 2 runs (12 atoms): 9 s (25 k-points, bands at 2 k-points) and 12 s (32 k-points, bands at 1 k-point) on 16 vCPUs (Intel Xeon).", "HSE06+SOC single point with band energies (12 atoms, 25 k-points, bands at 2 k-points): 40 s on 16 vCPUs (AMD EPYC).", "Together these used 16 vCPU-minutes."]}}